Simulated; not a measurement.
{"formula": "V2Cr3Ge", "space_group": "P6_3/mmc", "property": "relaxed structure and formation energy", "method": {"name": "r²SCAN", "program": "dft", "known_error": "On alloys and other crystals with few anions or none in our tests, it missed measured formation enthalpies by 0.05 eV per atom and volumes by 1.5% on average. Its competing phases and elements may have used any of our builds. Put on one zero, their energies agreed within 0.13 meV per atom in nine of ten, but about one magnetic run in fifty ended in another state."}, "notes": ["A learned potential took the relaxation's first steps, and DFT finished it. No distortion of lower symmetry was looked for, except any that an order of spins or orbitals brings, so the crystal may be unstable against one.", "The hull is built from a list of measured and predicted phases of these elements, in the same method. Most of those were relaxed by a learned potential and then loosely by DFT, which in a few left the potential's cell as it was.", "In our tests the cohesive energies of 22 transition metals missed by 0.4 eV per atom on average, and a compound carries its elements' errors in proportion.", "The states at the Fermi level are averaged over about 0.1 eV.", "The formation energy is relative to bcc V, antiferromagnetic bcc Cr and diamond Ge.", "Our list of phases has no other structure of this formula, so none was compared.", "r²SCAN puts the magnetic metals Cr, Fe and Co too low in energy beside many of their compounds, so one that has been made can seem unstable, most of all where that element is among its competing phases. In our tests, the formation energies of CoSb, Co₂P, Zr₂Co, HfCo₂, FeGe, FeSi and Cr₃Si lay about 0.1 to 0.2 eV per atom above measured ones, but those of Pt's alloys with Cr or Fe (CrPt₃, FePt, FePt₃ and Fe₃Pt) lay about as far below."], "structure": {"cell": {"a": 4.699, "c": 7.94}, "sites": [["V", "4f", "1/3", "2/3", 0.0658], ["Cr", "6h", 0.8247, 0.6494, 0.25], ["Ge", "2a", 0, 0, 0]], "relaxed_in": "r²SCAN", "before_relaxation": {"source": "a guess, made by putting other elements into a known structure and scaling its cell", "space_group": "P6_3/mmc", "cell": {"a": 4.741, "c": 7.981}, "sites": [["V", "4f", "1/3", "2/3", 0.0659], ["Cr", "6h", 0.8252, 0.6504, 0.25], ["Ge", "2a", 0, 0, 0]]}}, "values": {"formation_energy_eV_per_atom": 0.014, "energy_above_hull_meV_per_atom": 219, "cohesive_energy_eV_per_atom": 3.93, "band_gap_eV": 0.0, "states_at_fermi_level_per_eV_per_atom": 0.37, "unenhanced_sommerfeld_coefficient_mJ_per_K2_per_mol_of_atoms": 0.88, "density_g_per_cm3": 7.23, "volume_Å3_per_atom": 12.65, "magnetic_order": "none", "dimensions_of_bonding": 3, "is_polar": false, "nearest_neighbours_Å": {"Cr–Cr": 2.23, "Cr–Ge": 2.44, "V–Ge": 2.76}, "neighbours": {"V": "3 Ge at 2.76 Å, 9 Cr (6 at 2.77 and 3 at 2.82 Å) and 4 V (3 at 2.91 and 1 at 2.93 Å)", "Cr": "4 Cr (2 at 2.23 and 2 at 2.47 Å), 2 Ge at 2.44 Å and 6 V (4 at 2.77 and 2 at 2.82 Å) [icosahedron]", "Ge": "6 Cr at 2.44 Å and 6 V at 2.76 Å [icosahedron]"}, "shortest_distances_of_other_pairs_Å": {"Ge–Ge": 3.97}, "lowest_mixture_of_other_formulas": [{"formula": "Cr", "share_of_atoms": 0.5}, {"formula": "V5Ge3", "space_group": "I4/mcm", "share_of_atoms": 0.333, "formation_energy_eV_per_atom": -0.422, "structure_is_from": "the Materials Project"}, {"formula": "V3Ge", "space_group": "Pm-3n", "share_of_atoms": 0.167, "formation_energy_eV_per_atom": -0.384, "structure_is_from": "the Materials Project"}], "energy_above_that_mixture_meV_per_atom": 219}, "notes_on_the_results": {"notes": ["No lower state came from starting with parallel or opposed spins."]}, "run_times": {"relaxation_and_ground_state": ["The learned potential PET-OMat, first guess at the structure, which DFT may not use (12 atoms): 11 s on 4 vCPUs (AMD EPYC).", "r²SCAN single point, 20 runs (12 atoms): from 8 s (75 k-points, spin-polarised) to 45 s (245 k-points, spin-polarised, light settings) on 4 vCPUs, summing to 7.0 min.", "r²SCAN single point, 11 runs (spin-polarised, light settings): from 9 s (12 atoms, 320 k-points) to 34 s (24 atoms, 160 k-points) on 16 vCPUs (AMD EPYC), summing to 4.5 min.", "r²SCAN relaxation, 8 runs (12 atoms): from 6 s (320 k-points, 6 steps) to 57 s (320 k-points, spin-polarised, 9 steps) on 16 vCPUs (AMD EPYC), summing to 4.4 min.", "r²SCAN single point with band energies (12 atoms, 405 k-points, bands at 138 k-points): 6 s on 16 vCPUs (AMD EPYC).", "Together these used 2.9 vCPU-hours."]}}